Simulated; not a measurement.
{"property": "charge levels of a point defect", "host": "zinc-blende GaAs", "formula": "GaAs", "space_group": "F-43m", "defect": "N on a site of As", "symbol": "N_As", "method": "The defects' values and the gaps are calculated by DFT, and not measured. The main ones are the hybrid HSE06's, with r²SCAN's beside them where those were obtained. The program is the DFT code, a plane-wave PAW code, at 420 eV, with one mean-value k-point in each supercell. In every functional the cell is held at r²SCAN's lattice, and the host's sites and the distances between them are r²SCAN's. At each charge r²SCAN relaxed many starts in the small cell (sites, bonds made or broken, spins and random moves), and the best of those in the main cell. HSE06 then relaxed the best few at the charges that might be stable, with further starts where a carrier might settle on one atom. In the main cell the lowest states' energies add r²SCAN's change from that k-point to a 2×2×2 mesh. Charged cells have Kumagai and Oba's correction (Phys. Rev. B 89, 195205), by our own code, with the static permittivity. Band edges are the perfect crystal's in the same functional, a hybrid's from a coarse mesh plus r²SCAN's change to a fine one, and they aren't shifted to the measured gap. As a check of the size, r²SCAN's lowest structures were relaxed again in the large cell. There is no spin–orbit coupling, dispersion term or vibrational energy. Each run's spin is collinear and fixed. Open shells with no net spin were tried only on dangling bonds in a covalent crystal, or where some moments had turned over by themselves. Holes on separate anions were mostly tried only with parallel spins, so their net spin is undecided.", "known_error": "Against 60 measured levels of pairs, most of them in Si and none a deep one in an oxide, this method's HSE06 missed by 0.09 eV on average and by at most 0.42, so close levels or spins may be in the wrong order, and 14 of the 60 came out metastable or at or beyond a band's edge. Against 18 measured binding energies HSE06 missed by 0.21 eV on average and by at most 0.74, nearly always binding too strongly. Other functionals' values weren't checked against measurements. Levels in wide-gap oxides and nitrides are probably less sure, since they move with the share of exact exchange. The large cell moved about 95% of r²SCAN's levels and bindings by 0.09 eV or less, though it tends to move a layered host's further. Searching 61 defects again, with three times the random moves, found a lower state in HSE06 for 5 of them, by 0.2 to 0.5 eV, and at 7 of 183 stable charges.", "definitions": "Each charge has the lowest sites, shape and spin that were found for it, so a level may join states on unlike sites. Levels are thermodynamic. Stable charges, structures and unlabelled values are HSE06's. A level at or just beyond an edge is of a localised state, and may lie inside the real gap, above all where HSE06's is too narrow. Another functional's values are for the same charges, from its own valence band, and may lie outside its own gap. They're left out where no such state was obtained in it, or its lowest isn't counted. A state isn't counted if a carrier has over 30% of its weight spread on the far half of the atoms, so shallow, hydrogen-like levels are missing, and such a donor or acceptor shows as charged across the gap. Nor is one in which the host breaks down at an extreme charge, by joining its anions with more holes than the parts bring or by further atoms leaving their sites, though most that have a milder charge's shape do count, as do most pairs with v_O at +2. Such states weren't searched in full. A state's energy is its cell's less the perfect cell's, with its electrons exchanged at the valence band's top and no reservoir for its atoms. Its nearest atoms are in Å from its middle. An atom's moment is the spin in its share of the cell, which can be a neighbour's dangling bond's. A small v is a vacancy.", "notes_with_values_in_HSE06_unless_they_name_another_method": [], "band_gap_eV": {"HSE06": 1.35, "r2SCAN": 0.96}, "stable_charges_in_HSE06": [0], "charge_transition_levels": [], "states": [{"method": "HSE06, with r²SCAN's change to the finer mesh in its energy", "charge": 0, "stable_for_fermi_levels_eV": [0.0, 1.35], "net_spin_μB": 0, "structure": "One N lies on a 4-fold site of As, with 4 Ga at 2.06 Å.", "energy_eV": {"HSE06": 4474.852}, "of_which_Kumagai_Oba_correction_eV": 0, "nearest_atoms": ["N 0.00 0.00 0.00", "Ga -1.19 1.19 1.20", "Ga 1.19 -1.19 1.19", "Ga 1.19 1.19 -1.19", "Ga -1.19 -1.20 -1.19"]}, {"method": "HSE06, with r²SCAN's change to the finer mesh in its energy", "charge": -1, "stable_for_fermi_levels_eV": null, "net_spin_μB": 1, "structure": "One N lies on a 4-fold site of As, with 4 Ga at 2.05 Å. No atom near it has a moment of 0.1 μB.", "energy_eV": {"HSE06": 4476.496}, "of_which_Kumagai_Oba_correction_eV": 0.112}, {"method": "HSE06, with r²SCAN's change to the finer mesh in its energy", "charge": -2, "stable_for_fermi_levels_eV": null, "net_spin_μB": 0, "structure": "One N lies 0.75 Å from a 4-fold site of As, with 3 Ga at 1.88 to 1.90 Å. One Ga lies between the sites, with 1 N at 1.90 Å, 3 Ga at 2.51 to 3.23 Å and 2 As at 2.62 Å. A 4-fold site of Ga is empty, 2.55 Å from the N and 1.28 Å from the Ga. Those two atoms are 1.90 Å apart.", "energy_eV": {"HSE06": 4478.626}, "of_which_Kumagai_Oba_correction_eV": 0.435}], "search": {"charges_tried": [-2, -1, 0, 1, 2], "r2SCAN_relaxations_in_the_small_cell": 233, "r2SCAN_relaxations_in_the_main_cell": 7, "HSE06_relaxations": 4}, "host_crystal": {"lattice": "relaxed in r²SCAN", "primitive_cell_Å": ["2.8335 -2.8335 0.0000", "-2.8335 0.0000 -2.8333", "2.8335 2.8335 0.0000"], "atoms_Å": ["Ga 0.0000 0.0000 0.0000", "As 1.4167 -1.4167 -1.4167"], "static_permittivity_in_r2SCAN_xx_yy_zz": [13.6, 13.6, 13.6], "supercells": {"small": {"atoms": 64, "nearest_image_Å": 11.3}, "main": {"atoms": 216, "nearest_image_Å": 17.0, "matrix": [[3, 6, 3], [3, 0, 3], [3, 0, -3]], "k_point": [0.23, -0.23, -0.25]}, "large": {"atoms": 440, "nearest_image_Å": 23.7}}}, "run_times": ["search of many r²SCAN relaxations, four at a time, in the small cell, 5 runs (64 atoms): 474 to 2,179 s each on 16 vCPUs (AMD EPYC).", "r²SCAN relaxation, in the main cell: 72 s on 32 vCPUs (AMD EPYC).", "r²SCAN relaxation, in the main cell, 7 runs: 6 to 12 s each on one H100.", "HSE06 band edges, in the primitive cell (2 atoms): 15 s on 32 vCPUs (AMD EPYC).", "r²SCAN band edges, in the primitive cell, 2 runs (2 atoms): 6 to 25 s each on 32 vCPUs (AMD EPYC).", "HSE06 relaxation, in the main cell, 5 runs: 16 to 43 s each on one H100.", "r²SCAN single point, in the main cell on 2×2×2 k-points: 273 s on 32 vCPUs (AMD EPYC).", "r²SCAN single point, in the main cell on 2×2×2 k-points, 7 runs: 11 to 20 s each on one H100.", "r²SCAN single point, in the main cell, 4 runs: 5 to 8 s each on one H100.", "r²SCAN relaxation, in the large cell, 4 runs: 14 to 34 s each on one H100."]}